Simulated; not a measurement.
{"formula": "MgCdTe2", "space_group": "Cm", "property": "quasiparticle band gap", "method": {"name": "G₀W₀ from r²SCAN, without phonons or spin–orbit coupling, but for the values that name the coupling", "program": "dft", "known_error": "In our tests on 16 semiconductors with heavy atoms, none an oxide, G₀W₀ from r²SCAN missed the measured band gap by 0.2 eV on average without spin–orbit coupling, and by 0.13 with it."}, "notes": ["For the gap with spin–orbit coupling, each band edge is moved as the coupling moves it in r²SCAN.", "The DFT code gives the quasiparticle levels, and our own scripts extrapolate them in plane waves and k-points and interpolate them onto a denser mesh of k-points."], "structure": {"cell": {"a": 15.197, "b": 4.586, "c": 7.92, "beta": 100.07}, "sites": [["Mg", "2a", 0, 0, 0], ["Mg", "2a", 0.2507, 0, 0.7508], ["Cd", "2a", 0.5011, 0, 0.5003], ["Cd", "2a", 0.7504, 0, 0.2471], ["Te", "2a", 0.065, 0, 0.6922], ["Te", "2a", 0.3123, 0, 0.4398], ["Te", "2a", 0.5613, 0, 0.1826], ["Te", "2a", 0.814, 0, 0.9322]], "relaxed_in": "r²SCAN+rVV10", "starting_structure": "a calculated one from the Alexandria database"}, "values": {"band_gap_eV": 2.84, "gap_type": "direct", "valence_top_at": "Γ", "conduction_bottom_at": "Γ", "least_direct_gap_eV": 2.84, "numerical_error_eV": 0.06, "quasiparticle_weight_at_valence_top": 0.78, "quasiparticle_weight_at_conduction_bottom": 0.8, "gap_between_the_same_states_in_r²SCAN_eV": 2.09, "gap_between_the_same_states_with_bare_exchange_eV": 7.6, "band_gap_with_spin_orbit_eV": 2.6, "least_direct_gap_with_spin_orbit_eV": 2.6}, "ground_state": {"method": "r²SCAN+rVV10", "program": "dft", "energy_above_hull_meV_per_atom": 2, "band_gap_eV": 2.05, "band_gap_with_spin_orbit_eV": 1.8, "magnetic_order": "none"}, "notes_on_the_results": {"notes": ["G₀W₀ starts from r²SCAN without rVV10, whose gap on this structure is 2.09 eV.", "On 30 k-points, with the screening and the empty bands cut off at 100 eV, G₀W₀'s gap is an unconverged 2.75 eV. Extrapolating the mesh, from 12 and 30 points, changes that by +0.02 eV. Extrapolating the basis, by runs with harder PAW files and cutoffs of up to 260 eV on a coarser mesh, and by a remainder that is fitted to higher cutoffs in small cells, changes it by +0.07 eV. The numerical error is about ±0.06 eV, mostly from the basis."]}, "run_times": {"this_property": ["G₀W₀@r²SCAN quasiparticle energies with their ground state, 4 runs (8 atoms): from 21 s (3 k-points, 679 bands, 100 eV screening cutoff) to 68 s (3 k-points, 1,370 bands, 165 eV screening cutoff) on 4 vCPUs, summing to 3.0 min.", "G₀W₀@r²SCAN quasiparticle energies with their ground state, 2 runs (8 atoms): 42 s (30 k-points, 679 bands, 100 eV screening cutoff) and 77 s (3 k-points, 2,649 bands, 260 eV screening cutoff) on 16 vCPUs (AMD EPYC).", "r²SCAN+rVV10 single point with band energies (8 atoms, 36 k-points, bands at 12 k-points): 8 s on 4 vCPUs (AMD EPYC).", "r²SCAN single point, 2 runs (8 atoms): 9 s (36 k-points) and 25 s (128 k-points) on 4 vCPUs.", "r²SCAN single point with band energies (8 atoms, 36 k-points, bands at 100 k-points): 13 s on 16 vCPUs (AMD EPYC).", "r²SCAN single point with band energies, 3 runs (8 atoms, 36 k-points): from 8 s (bands at 10 k-points) to 10 s (bands at 15 k-points) on 4 vCPUs (AMD EPYC), summing to 27 s.", "r²SCAN+SOC single point with band energies (8 atoms, 36 k-points, with a search for the band edges over many further k-points): 13 s on 16 vCPUs (AMD EPYC).", "Together these used 55 vCPU-minutes."]}}